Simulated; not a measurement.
{"formula": "LaRh2PdGa4", "space_group": "R-3m", "property": "electric field gradients and quadrupole couplings", "method": {"name": "r²SCAN", "program": "dft", "known_error": "In our tests on 74 crystals, 83 quadrupole couplings of various elements lay typically 10% from the measured ones, and within 25% four times in five, though small ones can be far off."}, "notes": ["The gradients are for atoms at rest. Vzz is the tensor's principal value of largest size. A coupling is the size of eQVzz/h, for the isotope's tabulated quadrupole moment Q (Stone, IAEA, INDC(NDS)-0833, 2021). A site's number counts its element's sites in the structure's order."], "caution": "Some of these results are doubtful; see the notes after them.", "values": {"sites": {"La": {"Vzz_1e21_V_per_m2": 5.17, "asymmetry": 0.0, "isotope": "139La", "quadrupole_coupling_size_MHz": 25.8, "highest_NQR_line_MHz": 5.52}, "Rh": {"Vzz_1e21_V_per_m2": null}, "Pd": {"Vzz_1e21_V_per_m2": null}, "Ga1": {"Vzz_1e21_V_per_m2": 4.4, "asymmetry": 0.0, "Vzz_axis": "along c (towards a neighbouring Rh)", "isotope": "69Ga", "quadrupole_coupling_size_MHz": 18.2, "highest_NQR_line_MHz": 9.09}, "Ga2": {"Vzz_1e21_V_per_m2": -2.49, "asymmetry": 0.0, "Vzz_axis": "along c (towards a neighbouring Pd)", "isotope": "69Ga", "quadrupole_coupling_size_MHz": 10.3, "highest_NQR_line_MHz": 5.15}}}, "structure": {"cell": {"a": 4.248, "c": 27.008}, "sites": [["La", "3a", 0, 0, 0], ["Rh", "6c", 0, 0, 0.2276], ["Pd", "3b", 0, 0, 0.5], ["Ga", "6c", 0, 0, 0.1298], ["Ga", "6c", 0, 0, 0.4042]], "relaxed_in": "r²SCAN", "starting_structure": "a calculated one from the Alexandria database"}, "ground_state": {"method": "r²SCAN", "program": "dft", "energy_above_hull_meV_per_atom": 80, "magnetic_order": "none"}, "notes_on_the_results": {"notes": ["In 10²¹ V/m², Vzz comes out as +0.35 (asymmetry 0.00) at Rh and −0.13 (asymmetry 0.00) at Pd. That isn't given as a value, since it changes much with the k-points.", "By Löwdin's projections, Ga1's p orbital along the axis of Vzz holds 0.66 electrons, and the two across it 0.74 each on average; Ga2's p orbital along the axis of Vzz holds 0.79 electrons, and the two across it 0.71 each on average. These counts move charge from anions to cations, so they compare only between sites with like neighbours, and to about 0.03 electron. In our tests an imbalance of under 0.2 electron followed the gradient poorly.", "At La, a coarser mesh of k-points may change the gradient by up to a quarter, or by 0.04 × 10²¹ V/m² where it is small."]}, "run_times": {"this_property": ["r²SCAN single point with electric field gradients (8 atoms, 3,267 k-points): 20 s on 16 vCPUs (Intel Xeon).", "r²SCAN single point with electric field gradients (8 atoms, 1,350 k-points): 64 s on 4 vCPUs (Intel Xeon).", "r²SCAN single point (8 atoms, 722 k-points): 33 s on 4 vCPUs (Intel Xeon).", "Together these used 12 vCPU-minutes."]}}